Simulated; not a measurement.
{"material": "amorphous SiO₂/largely crystalline HfO₂ with an oxide layer of 75% Ta and 25% B", "family": "dipole layers between amorphous silica and largely crystalline hafnia", "design": {"dopant": "Ta", "codopant": "B", "share": 25}, "added_cations_1e14_per_cm2": {"B": 1.81, "Ta": 5.44}, "method": "Learned potentials made this structure. NEP89 quenched the two films, and PET-MAD relaxed them, and then, with every mass set to 25 u, melted the middle of the stack at 5000 K, held it at 3200 K for 4.5 ps, cooled it to 1400 K in 9 ps and then to 100 K, and relaxed it. r²SCAN at 500 eV (PAW, Γ point, dipole correction) then relaxed it for up to 12 steps, towards 0.12 eV/Å. Atoms tagged 0 stayed where the potentials put them, and those tagged 2 moved as one body. The undoped stacks' and crystalline oxides' values were calculated beforehand in the DFT code, with the same PAW files. A threshold shift is the vacuum step of a blank, which is the same stack with a layer of HfO₂, less this stack's.", "check_against_measurements": "This method missed its check: for six elements, differences between mean shifts were 0.32 V off, where 0.25 was allowed and predicting no change gives 0.44. That supports a large change's direction, and not its size. The other quantities are unchecked.", "limits": "There is no silicon channel, gate metal or fixed charge, and the layer was put at the interface by hand. The potentials have no explicit long-range electrostatics. PET-MAD's energies favour large dipoles more than r²SCAN's do, so it probably exaggerates differences between layers. The slab's free faces can set its gap. The melt's height is fixed by an assumed volume for each oxide, which the added thickness mostly repeats.", "note": "This is one small glass. Its step scatters from glass to glass by 0.6 to 1.2 V, depending on the layer, so only the mean of many is a prediction. A state's shares are as the DFT code divides it among the atoms, and another division would give other shares.", "zero_of_the_shifts": "The blank only adds HfO₂ to HfO₂, which should shift nothing, yet its vacuum step lies 0.26 ± 0.05 V from that of the stack with no layer, for an unknown cause. So the zero of these shifts is unsure by about that much, and those from the blank were mostly more negative than the measured ones. This layer's mean shift is negative from the blank and positive from the stack with no layer, so the calculation doesn't show which way it moves a threshold.", "threshold_shift_of_all_cells_V": {"mean": -0.189, "standard_error": 0.071, "cells": 127, "mean_from_the_stack_with_no_layer": 0.075}, "r2SCAN": {"vacuum_step_hafnia_less_silica_eV": 1.332, "slab_gap_eV": 3.223, "highest_filled_state_shares": {"O": 0.94, "Si": 0.0, "Hf": 0.05, "Ta": 0.0, "B": 0.0}, "lowest_empty_state_shares": {"O": 0.65, "Si": 0.34, "Hf": 0.0, "Ta": 0.01, "B": 0.0}, "threshold_shift_V": -1.786, "largest_force_left_eV_per_angstrom": 0.071, "dopants": {"B": {"effective_coordination_number": 2.99, "oxygen_bond_angstrom": 1.374, "share_of_its_oxygens_on_Si": 0.17, "share_of_its_oxygens_on_Hf": 0.67}, "Ta": {"effective_coordination_number": 5.39, "oxygen_bond_angstrom": 1.961, "share_of_its_oxygens_on_Si": 0.22, "share_of_its_oxygens_on_Hf": 0.67}}, "Si_O_Si_bridges": 43, "oxygens_on_one_Si": 9, "O_O_bonds": 0}, "structure_from_the_learned_potentials": {"cell_angstrom": [10.5, 10.5, 30.0], "elements": "O O Si Si Si O O O Si O O Si O O Si O Si O Si Si O O O O O Si O Si O O O O Si O Si Si O O Si O O O O Si O O O O O O Si O O Si O O O O O O Si O Si O Si Si O O O Si Si O O O O O O O Hf O O Hf O Hf O Hf Hf O Hf O Hf Hf O O Hf O O O Hf O O O O O O Hf O O Hf O O Hf O O Hf O Hf O Hf O Hf Hf Hf O Hf O Hf O O O Hf O O O O O O O O O Hf O O Hf Ta O B Ta Ta O O Ta O O Ta O B O O O O O O O O O O O O Ta", "tags": "11100011100110011011101000011110000000100010011110101111001111101011100022111121112122111221121122212221122111211111211112212211121212112211111211111111111111111111111111", "positions_angstrom": [[5.53, 10.441, 11.186], [9.398, 0.607, 10.955], [0.788, 6.375, 11.391], [5.177, 0.056, 7.08], [10.236, 8.836, 7.466], [8.065, 0.122, 8.779], [0.15, 3.783, 14.492], [1.556, 10.178, 10.633], [6.836, 3.046, 11.081], [1.141, 4.42, 7.86], [4.697, 5.555, 5.9], [0.773, 3.639, 12.982], [8.291, 2.891, 10.343], [2.021, 5.082, 5.495], [1.091, 3.98, 6.293], [1.634, 7.695, 11.752], [4.87, 9.992, 12.626], [6.965, 6.523, 7.043], [9.01, 9.942, 9.911], [4.921, 4.163, 9.626], [1.19, 6.121, 9.818], [5.476, 10.496, 8.643], [8.023, 6.713, 9.448], [4.266, 1.364, 6.681], [8.49, 2.088, 7.05], [3.159, 6.142, 6.025], [2.283, 10.496, 5.71], [4.976, 0.819, 9.966], [1.14, 5.097, 12.325], [0.687, 2.142, 10.023], [4.996, 6.075, 13.318], [9.384, 10.019, 6.67], [2.674, 8.983, 6.223], [4.204, 9.258, 6.801], [2.622, 1.268, 6.693], [8.585, 3.684, 6.707], [8.774, 4.814, 7.887], [2.877, 6.382, 7.612], [1.905, 1.048, 9.842], [6.706, 0.15, 6.474], [2.934, 7.616, 5.341], [1.292, 8.655, 7.055], [0.785, 9.697, 13.146], [8.154, 0.487, 7.201], [1.854, 2.555, 6.115], [8.309, 8.854, 10.848], [3.346, 4.549, 9.54], [6.821, 2.426, 12.539], [5.962, 4.46, 10.857], [9.471, 7.399, 7.273], [4.314, 5.282, 14.572], [7.084, 4.106, 6.116], [7.117, 6.859, 11.97], [9.732, 2.178, 10.835], [5.645, 2.395, 9.907], [5.638, 8.689, 13.195], [10.009, 3.853, 5.86], [5.543, 4.683, 8.263], [3.335, 9.556, 12.417], [9.701, 6.647, 11.474], [8.291, 7.245, 10.951], [2.026, 2.624, 13.011], [1.813, 9.287, 11.981], [2.164, 1.002, 8.253], [6.195, 7.161, 13.269], [2.068, 5.464, 8.676], [10.029, 3.011, 12.154], [3.463, 1.326, 10.284], [7.181, 3.674, 14.872], [8.352, 6.4, 7.906], [6.032, 5.204, 6.79], [10.206, 9.215, 9.047], [9.426, 3.428, 23.014], [1.92, 10.288, 22.395], [10.144, 1.932, 21.158], [7.72, 1.49, 16.08], [3.944, 8.293, 16.955], [2.277, 5.2, 20.721], [3.363, 8.689, 22.844], [1.228, 8.302, 16.07], [7.591, 4.632, 20.983], [8.784, 8.842, 19.186], [10.004, 8.772, 24.659], [5.895, 3.802, 21.688], [1.951, 1.694, 24.32], [3.132, 1.652, 22.657], [8.101, 9.808, 15.988], [5.086, 5.829, 21.8], [3.628, 1.812, 19.334], [4.18, 3.47, 22.81], [8.737, 1.509, 22.809], [0.684, 0.2, 20.677], [0.092, 8.691, 20.455], [6.861, 4.845, 23.554], [5.994, 10.466, 21.712], [7.71, 10.316, 17.996], [9.817, 7.122, 22.773], [7.263, 7.835, 24.585], [5.988, 6.709, 23.634], [2.345, 0.256, 15.215], [9.931, 10.264, 22.519], [1.555, 3.644, 22.52], [2.032, 8.74, 24.474], [6.931, 2.025, 21.961], [2.423, 10.496, 19.334], [0.677, 7.015, 24.234], [1.774, 6.904, 22.535], [2.167, 1.91, 20.888], [6.146, 7.412, 20.598], [4.876, 3.773, 19.925], [1.943, 5.119, 24.543], [3.218, 2.019, 14.486], [7.293, 0.05, 14.185], [2.303, 2.973, 15.99], [8.918, 1.512, 17.852], [7.691, 9.24, 20.895], [8.77, 5.332, 22.775], [5.345, 9.26, 19.985], [0.918, 3.647, 20.534], [4.491, 0.499, 17.912], [1.313, 7.045, 20.403], [3.074, 5.265, 22.835], [0.563, 3.477, 24.214], [2.234, 7.453, 18.613], [8.433, 8.632, 23.18], [9.946, 1.512, 24.502], [3.683, 8.975, 18.918], [10.052, 5.272, 20.938], [7.82, 6.974, 19.532], [7.43, 10.425, 23.178], [4.969, 4.882, 18.251], [9.967, 5.303, 24.555], [10.47, 1.418, 14.584], [5.447, 8.48, 22.397], [7.473, 6.982, 22.207], [2.987, 8.246, 20.861], [3.992, 6.855, 23.895], [4.358, 0.113, 23.082], [8.224, 8.093, 17.081], [9.926, 10.485, 16.544], [8.632, 5.002, 19.324], [4.666, 1.341, 20.939], [0.886, 5.835, 16.557], [0.738, 10.362, 24.108], [2.618, 7.043, 16.669], [5.013, 6.661, 19.092], [10.437, 2.623, 15.221], [9.939, 7.297, 16.492], [6.599, 1.734, 14.468], [10.127, 7.301, 18.378], [9.541, 8.622, 14.999], [7.208, 5.268, 15.778], [9.884, 0.253, 19.133], [4.829, 0.88, 13.49], [0.63, 10.115, 15.013], [0.077, 4.448, 18.692], [4.834, 1.55, 17.108], [9.023, 5.715, 15.973], [7.015, 5.005, 17.69], [10.269, 2.788, 16.598], [8.36, 3.035, 18.887], [3.026, 6.17, 14.98], [4.262, 3.727, 14.197], [5.093, 1.487, 15.754], [4.685, 2.773, 17.681], [2.032, 3.033, 18.754], [5.218, 5.383, 15.973], [3.053, 5.197, 17.54], [7.034, 6.856, 14.627], [1.381, 4.055, 17.24]]}, "structure_after_r2SCAN": {"cell_angstrom": [10.5, 10.5, 30.0], "elements": "O O Si Si Si O O O Si O O Si O O Si O Si O Si Si O O O O O Si O Si O O O O Si O Si Si O O Si O O O O Si O O O O O O Si O O Si O O O O O O Si O Si O Si Si O O O Si Si O O O O O O O Hf O O Hf O Hf O Hf Hf O Hf O Hf Hf O O Hf O O O Hf O O O O O O Hf O O Hf O O Hf O O Hf O Hf O Hf O Hf Hf Hf O Hf O Hf O O O Hf O O O O O O O O O Hf O O Hf Ta O B Ta Ta O O Ta O O Ta O B O O O O O O O O O O O O Ta", "tags": "11100011100110011011101000011110000000100010011110101111001111101011100022111121112122111221121122212221122111211111211112212211121212112211111211111111111111111111111111", "positions_angstrom": [[5.607, 10.638, 11.173], [9.453, 0.754, 10.878], [0.847, 6.55, 11.33], [5.177, 0.056, 7.08], [10.236, 8.836, 7.466], [8.065, 0.122, 8.779], [0.224, 4.103, 14.369], [1.597, 10.318, 10.622], [6.898, 3.192, 11.016], [1.141, 4.42, 7.86], [4.697, 5.555, 5.9], [0.842, 3.841, 12.882], [8.334, 3.015, 10.247], [2.021, 5.082, 5.495], [1.091, 3.98, 6.293], [1.649, 7.888, 11.705], [4.934, 10.243, 12.628], [6.965, 6.523, 7.043], [9.061, 10.026, 9.912], [4.914, 4.196, 9.631], [1.229, 6.253, 9.756], [5.476, 10.496, 8.643], [8.04, 6.786, 9.431], [4.266, 1.364, 6.681], [8.49, 2.088, 7.05], [3.159, 6.142, 6.025], [2.283, 10.496, 5.71], [5.018, 0.923, 9.928], [1.257, 5.276, 12.217], [0.74, 2.277, 9.961], [5.037, 6.417, 13.239], [9.384, 10.019, 6.67], [2.674, 8.983, 6.223], [4.204, 9.258, 6.801], [2.622, 1.268, 6.693], [8.585, 3.684, 6.707], [8.774, 4.814, 7.887], [2.877, 6.382, 7.612], [1.946, 1.171, 9.837], [6.706, 0.15, 6.474], [2.934, 7.616, 5.341], [1.292, 8.655, 7.055], [0.892, 9.952, 13.137], [8.154, 0.487, 7.201], [1.854, 2.555, 6.115], [8.371, 8.963, 10.868], [3.332, 4.562, 9.52], [6.927, 2.626, 12.48], [5.968, 4.563, 10.823], [9.471, 7.399, 7.273], [4.351, 5.655, 14.506], [7.084, 4.106, 6.116], [7.151, 7.004, 11.92], [9.781, 2.332, 10.772], [5.69, 2.496, 9.842], [5.773, 8.976, 13.16], [10.009, 3.853, 5.86], [5.543, 4.683, 8.263], [3.432, 9.711, 12.363], [9.75, 6.751, 11.412], [8.338, 7.354, 10.923], [2.08, 2.817, 12.899], [1.889, 9.464, 11.991], [2.164, 1.002, 8.253], [6.274, 7.439, 13.216], [2.068, 5.464, 8.676], [10.084, 3.226, 12.045], [3.515, 1.475, 10.215], [7.267, 4.034, 14.754], [8.352, 6.4, 7.906], [6.032, 5.204, 6.79], [10.206, 9.215, 9.047], [9.597, 3.958, 22.928], [2.092, 10.819, 22.31], [10.317, 2.463, 21.065], [7.801, 1.897, 16.029], [4.076, 8.737, 16.836], [2.435, 5.722, 20.614], [3.534, 9.219, 22.758], [1.308, 8.721, 16.022], [7.76, 5.142, 20.898], [8.938, 9.311, 19.146], [10.176, 9.302, 24.573], [6.07, 4.316, 21.617], [2.122, 2.224, 24.235], [3.303, 2.182, 22.572], [8.184, 10.197, 15.976], [5.251, 6.359, 21.713], [3.776, 2.283, 19.269], [4.351, 4.001, 22.724], [8.909, 2.039, 22.724], [0.84, 0.716, 20.6], [0.24, 9.195, 20.352], [7.033, 5.375, 23.469], [6.166, 10.991, 21.634], [7.846, 10.756, 17.962], [9.988, 7.652, 22.687], [7.435, 8.365, 24.5], [6.159, 7.239, 23.548], [2.416, 0.635, 15.19], [10.102, 10.794, 22.433], [1.727, 4.174, 22.435], [2.203, 9.27, 24.388], [7.099, 2.548, 21.876], [2.582, 10.98, 19.267], [0.849, 7.545, 24.148], [1.946, 7.434, 22.45], [2.331, 2.427, 20.805], [6.269, 7.915, 20.524], [5.038, 4.296, 19.855], [2.115, 5.65, 24.458], [3.291, 2.374, 14.437], [7.354, 0.372, 14.177], [2.384, 3.372, 15.901], [9.029, 1.977, 17.807], [7.857, 9.763, 20.816], [8.942, 5.862, 22.689], [5.498, 9.768, 19.893], [1.084, 4.163, 20.455], [4.623, 0.956, 17.826], [1.472, 7.552, 20.351], [3.246, 5.795, 22.749], [0.734, 4.007, 24.129], [2.354, 7.951, 18.53], [8.605, 9.162, 23.095], [10.118, 2.042, 24.416], [3.847, 9.454, 18.828], [10.217, 5.796, 20.828], [7.942, 7.47, 19.464], [7.602, 10.955, 23.092], [5.069, 5.383, 18.197], [10.138, 5.833, 24.469], [10.518, 1.767, 14.524], [5.619, 9.01, 22.311], [7.638, 7.514, 22.118], [3.157, 8.754, 20.773], [4.164, 7.386, 23.81], [4.53, 0.643, 22.996], [8.31, 8.489, 17.027], [10.02, 10.873, 16.507], [8.76, 5.499, 19.233], [4.836, 1.869, 20.861], [0.993, 6.254, 16.462], [0.91, 10.892, 24.022], [2.732, 7.5, 16.622], [5.122, 7.179, 19.002], [10.515, 2.978, 15.154], [10.02, 7.684, 16.433], [6.698, 2.074, 14.447], [10.238, 7.703, 18.308], [9.612, 9.017, 14.948], [7.298, 5.611, 15.713], [10.034, 0.771, 19.068], [4.864, 1.142, 13.45], [0.706, 10.477, 14.991], [0.183, 4.868, 18.592], [4.943, 2.021, 17.042], [9.106, 6.084, 15.94], [7.093, 5.485, 17.632], [10.371, 3.19, 16.52], [8.433, 3.523, 18.771], [3.114, 6.607, 14.922], [4.234, 4.117, 14.071], [5.161, 1.952, 15.672], [4.822, 3.243, 17.613], [2.197, 3.524, 18.677], [5.307, 5.716, 15.868], [3.152, 5.658, 17.465], [7.138, 7.174, 14.554], [1.489, 4.492, 17.167]]}, "run_times": ["melt and quench of 2 cells with the learned potential PET-MAD, 64 runs (170 atoms): 2,229 to 7,857 s each on 4 vCPUs (AMD EPYC, Intel Xeon).", "r²SCAN relaxation, 128 runs (170 atoms): 117 to 1,176 s each on 16 vCPUs (AMD EPYC, Intel Xeon).", "HSE06 single point, 4 runs (170 atoms): 427 to 1,407 s each on 16 vCPUs (AMD EPYC, Intel Xeon)."]}